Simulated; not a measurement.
{"formula": "DyVO4", "space_group": "I4_1/amd", "property": "relaxed structure and ground state", "method": {"name": "PBE0", "program": "our DFT code", "in_general": "The crystal is relaxed with density functional theory in our DFT code, a plane-wave PAW code, using PBE0, a hybrid functional with a quarter of exact exchange, with spin. DFT starts from a learned potential's guess (PET-MAD or PET-OMat) where that lies near the starting structure, and from the starting structure too where the guess goes far. A few collinear magnetic orders are tried wherever a moment survives, and the relaxation keeps the starting symmetry unless such an order lowers it. All this is at 0 K, for perfectly ordered crystals, without zero-point energy, spin–orbit coupling, a Hubbard U or long-range dispersion forces. Here r²SCAN relaxes each crystal first and searches its magnetic orders. PBE0 then relaxes it again on a coarser k-mesh, and its energy is corrected to the usual mesh by the change that r²SCAN shows between the two. In HSE06, where we tested it, that leaves an error of about 2 meV per atom in an insulator, and up to 20 in a metal. Where both functionals give a crystal no moments and a gap of over 0.15 eV, and r²SCAN shows that the coarser mesh displaces its structure, that is corrected in the same way.", "caveats": ["Holding 4f in the core can leave false steps in formation energy against La and Lu, which keep it in the valence. We haven't measured them in PBE0. A frozen 4f shell overstates the lanthanides' contraction. In our r²SCAN tests against measured cells, insulators' volumes were typically 2% too large with Pr or Nd and 1 to 2% too small with Dy to Tm, against 0.5% too large with Y, La or Lu.", "Our PAW files hold the 4f electrons of Dy in the core, as those of a trivalent ion, so its 4f moments and levels are left out unless a method treats that shell by name."]}, "notes": ["Dy is calculated as trivalent, with its 4f electrons held in the core, so their moment and levels are left out. Its PAW file is pslibrary's, regenerated by Quantum ESPRESSO 7.5's atomic code with an added f projector that was set by agreement with VASP.", "Holding 4f in the core can leave false steps in formation energy against La and Lu, which keep it in the valence. We haven't measured them in PBE0. A frozen 4f shell overstates the lanthanides' contraction. In our r²SCAN tests against measured cells, insulators' volumes were typically 2% too large with Pr or Nd and 1 to 2% too small with Dy to Tm, against 0.5% too large with Y, La or Lu."], "values": {"volume_Å3_per_atom": 13.23, "density_g_per_cm3": 5.8, "band_gap_eV": 5.36, "least_direct_gap_eV": 5.36, "magnetic_order_without_4f_moments": "none"}, "structure": {"origin_choice": 2, "cell": {"a": 7.125, "c": 6.254}, "sites": [["Dy", "4a", 0, 0.75, 0.125], ["V", "4b", 0, 0.25, 0.375], ["O", "16h", 0, 0.0671, 0.2018]], "relaxed_in": "PBE0", "starting_structure": "a measured one from the Crystallography Open Database", "before_relaxation": {"space_group": "I4_1/amd", "origin_choice": 2, "cell": {"a": 7.143, "c": 6.313}, "sites": [["Dy", "4a", 0, 0.75, 0.125], ["V", "4b", 0, 0.25, 0.375], ["O", "16h", 0, 0.065, 0.199]]}}, "measured": ["Measured at an unlisted temperature: a = 7.143 Å and c = 6.313 Å (Fuess and Kallel, Journal of Solid State Chemistry 5, 11, 1972; COD 1526060). The relaxed volume is 1.4% smaller. In the measured cell, the relaxed fractional coordinates put every atom within 0.03 Å of its measured place."], "notes_on_the_results": {"notes": ["Relaxed DyVO₄: space group I4_1/amd, 12 atoms in the primitive cell, 13.23 Å³ per atom, 5.80 g/cm³", "Neighbours: Dy has 8 O (4 at 2.31 and 4 at 2.42 Å) [distorted DyO₈ triangular dodecahedron]. V has 4 O at 1.69 Å [VO₄ tetrahedron, angles 101 to 114°]. O has 1 V at 1.69 Å and 2 Dy at 2.31 and 2.42 Å. The shortest Dy–V distance is 3.13 Å, Dy–Dy 3.89 Å and V–V 3.89 Å.", "Formation energy: −3.185 eV per atom, from hcp Dy (space group P6_3/mmc, with weak antiferromagnetic 5d moments in PBE0), bcc V (space group Im-3m) and O₂ molecules.", "Magnetism: no moments. Dy's 4f moment is left out, since its 4f electrons are held in the core.", "r²SCAN had relaxed the crystal to 13.25 Å³ per atom.", "Band gap (PBE0): 5.36 eV, direct, at Γ. On this structure r²SCAN's gap is 3.43 eV, and direct."]}, "run_times": {"this_calculation": ["Our DFT code, r²SCAN single point, 4 runs (12 atoms): from 2 s (3×3×3 k-mesh) to 10 s (256 k-points) on 4 vCPUs, summing to 28 s.", "Our DFT code, r²SCAN relaxation (12 atoms, 4×4×4 k-mesh, 5 steps): 16 s on 4 vCPUs (AMD EPYC).", "Our DFT code, PBE0 relaxation (12 atoms, 3×3×3 k-mesh, 4 steps): 35 s on 16 vCPUs (AMD EPYC).", "Our DFT code, r²SCAN single point with band energies, 3 runs (12 atoms, 4×4×4 k-mesh): from 5 s (bands at 9 k-points) to 11 s (bands at 60 k-points) on 4 vCPUs (Intel Xeon), summing to 22 s.", "Our DFT code, PBE0 single point with band energies (12 atoms, 32 k-points, bands at 1 k-point): 37 s on 16 vCPUs (AMD EPYC).", "Together these used 24 vCPU-minutes."]}}